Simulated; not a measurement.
{"material": "Pm-3m BaZrO₃(100) on graphene", "what": "A dielectric film's permittivity, and the inverse capacitance of its ideal interface, calculated in r²SCAN+rVV10", "check_against_measurements": "The interface capacitance from this method failed its check against measurements, so it is only an ideal, abrupt interface's and shouldn't be taken for a real device's. On six measured capacitors it did worse than guessing, being about 60 m²/F too low for two of amorphous Al₂O₃, for which sapphire stood in, and from 7 too low to 9 too high for the others. The permittivities were far better than guessing, but also missed the bars that were set beforehand: the static one through a few crystals with soft modes, and the electronic one narrowly.", "cell": {"method": "Both lattices are from r²SCAN+rVV10 in VASP, and the channel is strained to fit the film. This is the pair's smallest fit, whose faces needn't be those that would grow. The learned potential PET-MAD, with D3's dispersion, relaxed 32 placings and chose the endings and how the two lie, on a thicker channel that was then cut to one layer. r²SCAN+rVV10 in our DFT code then relaxed the stack to 0.01 eV/Å, within any symmetry that it nearly had, and with the channel's furthest plane of atoms held where that potential left it. The DFT runs have no spin. It wasn't searched for unstable modes, and nothing tests whether the two would react.", "film": {"bulk_lattice_lengths_A": [4.195, 4.195, 4.195], "atoms": 90, "thickness_between_outer_atoms_A": 23.0, "plane_at_the_interface_before_relaxing": "3 Ba and 3 O"}, "channel": {"bulk_lattice_lengths_A": [2.456, 2.456, 6.64], "atoms": 20, "thickness_between_outer_atoms_A": 0.0, "plane_at_the_interface_before_relaxing": "20 C", "strain_in_the_plane": "+2.5% and −1.4%"}, "shortest_distance_across": "3.23 Å, from the channel's C to the film's O"}, "warnings": ["The film meets the channel with a bare cut of its crystal, whose atoms lack neighbours. A real, passivated face may lie further off, and each Å of vacuum adds 11.3 m²/F."], "with_frozen_ions": {"method": "r²SCAN+rVV10, with electrons and then holes drawn in by a charged sheet over the film. The ions are frozen.", "program": "our DFT code", "no_value": "The gate changed the filling of the film's own levels by more than our limit, which is 2% of the added carriers, with both electrons and holes. That says nothing of a real stack's leakage, since this functional's gaps are too narrow and the levels may belong to the film's cut faces."}, "bulk_crystal": {"method": "The dielectric response of the film's bulk crystal in r²SCAN+rVV10, along the film's normal, at 0 K and in a fixed cell", "program": "our DFT code", "known_error": "Against measurements, the electronic value was 5% too high on average (41 crystals). The static one was a median of 5% off (43), but up to 60% too high where a mode is soft, and over three times too high in rutile.", "pressure_at_this_lattice_GPa": -0.2, "static_permittivity": 50.1, "electronic_permittivity": 4.51}, "structure": {"about": "As relaxed above. The first 90 atoms are the film's.", "cell_in_the_plane_A": [[4.195, 0.0], [0.0, 12.584]], "symbols": "Zr O O Ba O Zr O O Ba O Zr O O Ba O Zr O O Ba O Zr O O Ba O Zr O O Ba O Zr O O Ba O Zr O O Ba O Zr O O Ba O Zr O O Ba O Zr O O Ba O Zr O O Ba O Zr O O Ba O Zr O O Ba O Zr O O Ba O Zr O O Ba O Zr O O Ba O Zr O O Ba O C C C C C C C C C C C C C C C C C C C C", "positions_A": "1.98 2.10 32.12; -0.12 2.10 32.16; 1.98 12.59 32.16; 4.08 12.59 30.20; 1.98 2.10 30.15; 1.98 2.10 28.01; -0.12 2.10 28.05; 1.98 12.59 28.05; -0.12 0.01 25.94; 1.98 2.10 25.95; 1.98 2.10 23.83; -0.12 2.10 23.86; 1.98 0.01 23.86; -0.12 0.01 21.73; 1.98 2.10 21.76; 1.98 2.10 19.64; -0.12 2.10 19.67; 1.98 0.01 19.67; -0.12 0.01 17.54; 1.98 2.10 17.56; 1.98 2.10 15.44; -0.12 2.10 15.47; 1.98 0.01 15.47; 4.08 0.01 13.37; 1.98 2.10 13.37; 1.98 2.10 11.20; -0.12 2.10 11.25; 1.98 0.01 11.26; 4.08 12.58 9.29; 1.98 2.10 9.18; 1.98 6.30 32.12; -0.12 6.30 32.16; 1.98 4.20 32.16; 4.08 4.20 30.20; 1.98 6.30 30.15; 1.98 6.30 28.01; -0.12 6.30 28.05; 1.98 4.20 28.05; -0.12 4.20 25.94; 1.98 6.30 25.95; 1.98 6.30 23.83; -0.12 6.30 23.86; 1.98 4.20 23.86; -0.12 4.20 21.73; 1.98 6.30 21.76; 1.98 6.30 19.64; -0.12 6.30 19.67; 1.98 4.20 19.67; -0.12 4.20 17.54; 1.98 6.30 17.57; 1.98 6.30 15.44; -0.12 6.30 15.47; 1.98 4.20 15.47; 4.08 4.20 13.37; 1.98 6.30 13.37; 1.98 6.30 11.21; -0.12 6.30 11.26; 1.98 4.20 11.26; 4.08 4.21 9.29; 1.98 6.29 9.19; 1.98 10.49 32.12; -0.12 10.49 32.16; 1.98 8.39 32.16; 4.08 8.39 30.20; 1.98 10.49 30.15; 1.98 10.49 28.01; -0.12 10.49 28.05; 1.98 8.39 28.05; -0.12 8.39 25.94; 1.98 10.49 25.95; 1.98 10.49 23.83; -0.12 10.49 23.86; 1.98 8.39 23.86; -0.12 8.39 21.73; 1.98 10.49 21.76; 1.98 10.49 19.64; -0.12 10.49 19.67; 1.98 8.39 19.67; -0.12 8.39 17.54; 1.98 10.49 17.57; 1.98 10.49 15.44; -0.12 10.49 15.47; 1.98 8.39 15.47; 4.08 8.39 13.38; 1.98 10.49 13.37; 1.98 10.49 11.21; -0.12 10.49 11.26; 1.98 8.39 11.26; 4.08 8.39 9.31; 1.98 10.50 9.19; 2.63 4.62 6.02; 3.33 5.88 6.02; 2.63 7.14 6.01; 3.32 8.39 6.00; 0.54 5.88 6.02; 1.23 7.14 6.01; 2.63 9.65 6.01; 3.33 10.91 6.02; 0.54 8.39 6.00; 1.23 9.65 6.01; 2.63 12.17 6.02; 3.32 0.85 6.01; 0.54 10.91 6.02; 1.23 12.17 6.02; 2.63 2.10 6.01; 3.32 3.36 6.01; 0.54 0.85 6.01; 1.23 2.10 6.01; 0.54 3.36 6.01; 1.23 4.62 6.02"}, "run_times": ["structure search with the learned potential PET-MAD and D3 (170 atoms): 470 s on 16 vCPUs (Intel Xeon).", "r²SCAN+rVV10 relaxation of the stack in our DFT code (110 atoms): 354 s on 16 vCPUs (AMD EPYC).", "r²SCAN+rVV10 gating of the stack with frozen ions in our DFT code, 2 runs (110 atoms): 403 to 418 s each on 16 vCPUs (AMD EPYC).", "r²SCAN+rVV10 dielectric response of the bulk crystal in our DFT code (5 atoms): 16 s on 16 vCPUs (AMD EPYC)."]}